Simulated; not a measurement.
{"formula": "Ti3MoGa4", "space_group": "Pmn2_1", "property": "Bader charges", "method": {"name": "r²SCAN, with Bader's analysis of the density", "program": "our DFT code", "known_error": "In our tests on over 100 crystals, our DFT code's and VASP's mean charges of an element differed by 0.01 e in the median, and by about 0.3 e at most, in perchlorates, where our DFT code's match a calculation with all the electrons."}, "notes": ["Sites are numbered by element in the order of the structure's list, and are given only where an element's atoms differ by 0.05 e or more.", "A Bader charge is not an oxidation state: in a salt it's usually smaller, and in an alloy it also counts how the atoms share the space.", "Our own script averages the atoms' charges, and gives any maximum of the density on a bond between two like atoms of a non-metal or metalloid to those atoms.", "Electrons between the atoms, as in an electride, count as an atom's unless the density has a maximum there."], "structure": {"cell": {"a": 8.42, "b": 5.4, "c": 5.401}, "sites": [["Ti", "2a", 0, 0.0311, 0], ["Ti", "4b", 0.25, 0.2626, 0.2802], ["Mo", "2a", 0, 0.4801, 0.554], ["Ga", "2a", 0, 0.5227, 0.0488], ["Ga", "2a", 0, 0.9861, 0.51], ["Ga", "4b", 0.2352, 0.7606, 0.2788]], "relaxed_in": "r²SCAN", "starting_structure": "a calculated one from the Alexandria database"}, "values": {"mean_charges_e": {"Ti": 1.07, "Mo": -0.29, "Ga": -0.73}, "charges_of_unlike_sites_e": {"Ti1": 0.9, "Ti2": 1.15, "Ga1": -0.67, "Ga2": -0.6, "Ga3": -0.82}, "mean_basin_volumes_Å3": {"Ti": 11.4, "Mo": 18.7, "Ga": 17.5}}, "ground_state": {"method": "r²SCAN", "program": "our DFT code", "energy_above_hull_meV_per_atom": 66, "magnetic_order": "none"}, "run_times": {"this_property": ["Our DFT code, r²SCAN single point with Bader charges (16 atoms, 392 k-points): 52 s on 16 vCPUs (Intel Xeon)."]}}